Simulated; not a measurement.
{"formula": "Sr2LaTa3O11", "space_group": "Immm", "property": "Seebeck coefficient against doping and temperature", "of": {"carriers": "electrons"}, "method": {"name": "Boltzmann equation at a constant relaxation time, on HSE06's bands with spin–orbit coupling, as our own script fitted them to its levels and r²SCAN's", "program": "The DFT code and BoltzTraP2 26.3.1", "known_error": "In our only tests with gaps over 1 eV in r²SCAN, on three oxides and TiCoSb, whose gaps reach 2.2 eV, it fell short of all 14 measured coefficients, typically by a third. Our checks add no k-points between the lines that a note describes, so a value can occasionally be off by several times what they show, above all where many bands cross near an edge, as in a supercell."}, "notes": ["Each mass is that of one parabolic band with as many electrons and the same conductivity or Seebeck coefficient.", "While one sign of carrier conducts, the coefficient depends on how the relaxation time changes with energy, and not on its length. The second set of values has scattering in proportion to the density of states, which in doped crystals missed measurements by more, nearly always falling short, and sometimes had the wrong sign.", "The highest power factor is sought among the dopings of 10¹⁷ to 10²¹ per cm³ that give the coefficient the carriers' own sign, and leave the Fermi level within 0.5 eV of the gap.", "Doping only moves the Fermi level in the static crystal's bands, which is crude at 10²¹ per cm³. Phonon drag and polarons are left out, and whether the crystal can be so doped or so heated isn't calculated.", "The remaining notes are on the crystal's structure and ground state.", "In a wide-gap oxide of Ti, V, Nb, Ta, Mo or W, the gap in r²SCAN is typically 0 to 15% below the measured edge of absorption, by our tests."], "caution": "Some of these results are doubtful; see the notes after them.", "structure": {"cell": {"a": 3.956, "b": 5.705, "c": 21.598}, "sites": [["Sr", "4i", 0, 0, 0.2962], ["La", "2b", 0, 0.5, 0.5], ["Ta", "2d", 0.5, 0, 0.5], ["Ta", "4i", 0, 0, 0.1356], ["O", "2c", 0.5, 0.5, 0], ["O", "4j", 0.5, 0, 0.1207], ["O", "8l", 0, 0.2366, 0.0596], ["O", "8l", 0, 0.2376, 0.1948]], "relaxed_in": "r²SCAN", "starting_structure": "a calculated one from the Materials Project"}, "values": {"net_doping_per_cm3": [1e+18, 1e+19, 1e+20, 1e+21], "seebeck_coefficient_microvolt_per_K": {"300 K": [-558, -362, -184, -59], "600 K": [-664, -466, -274, -107], "900 K": [-720, -521, -325, -145]}, "seebeck_coefficient_with_scattering_by_density_of_states_microvolt_per_K": {"300 K": [-479, -284, -118, -29], "600 K": [-592, -395, -207, -73], "900 K": [-661, -463, -270, -116]}, "seebeck_coefficient_by_axis_microvolt_per_K": {"a": {"300 K": [-566, -370, -190, -63], "600 K": [-670, -472, -279, -112], "900 K": [-725, -526, -330, -148]}, "b": {"300 K": [-552, -356, -179, -38], "600 K": [-648, -450, -256, -81], "900 K": [-700, -502, -306, -129]}, "c": {"300 K": [-473, -276, -91, null], "600 K": [-572, -375, -185, null], "900 K": [-630, -432, -238, null]}}, "conductivity_over_relaxation_time_1e18_per_ohm_m_s": {"300 K": [0.024, 0.24, 2.3, 18], "600 K": [0.02, 0.2, 2.0, 16], "900 K": [0.018, 0.18, 1.8, 16]}, "conductivity_over_relaxation_time_by_axis_1e18_per_ohm_m_s": {"a": {"300 K": [0.057, 0.57, 5.5, 45], "600 K": [0.05, 0.5, 4.9, 43], "900 K": [0.045, 0.45, 4.5, 41]}, "b": {"300 K": [0.012, 0.12, 1.1, 7.4], "600 K": [0.0091, 0.09, 0.87, 6.2], "900 K": [0.0073, 0.073, 0.71, 5.6]}, "c": {"300 K": [0.0044, 0.042, 0.26, null], "600 K": [0.0018, 0.017, 0.14, null], "900 K": [0.001, 0.01, 0.092, null]}}, "fermi_level_above_the_conduction_band_bottom_eV": {"300 K": [-0.1, -0.04, 0.04, 0.17], "600 K": [-0.26, -0.14, -0.02, 0.16], "900 K": [-0.46, -0.28, -0.09, 0.14]}, "conductivity_mass_in_electron_masses": {"300 K": [1.2, 1.2, 1.2, 1.6], "600 K": [1.4, 1.4, 1.4, 1.7], "900 K": [1.6, 1.6, 1.6, 1.8]}, "seebeck_mass_in_electron_masses": {"300 K": [1.6, 1.7, 1.8, 2.0], "600 K": [1.9, 1.9, 1.9, 2.0], "900 K": [1.9, 1.9, 1.9, 1.9]}, "highest_power_factor_over_relaxation_time_1e10_W_per_m_K2_s": {"300 K": 8.6, "600 K": 21, "900 K": 33}, "doping_at_that_power_factor_per_cm3": {"300 K": 3e+20, "600 K": 5e+20, "900 K": 8e+20}, "seebeck_coefficient_at_that_power_factor_microvolt_per_K": {"300 K": -122, "600 K": -152, "900 K": -159}, "gap_of_these_bands_eV": 4.51}, "ground_state": {"method": "r²SCAN", "program": "dft", "energy_above_hull_meV_per_atom": 24, "magnetic_order": "none"}, "notes_on_the_results": {"notes": ["The bands are r²SCAN's, corrected by a fit to HSE06's own levels at 36 k-points. Near the edges the fit misses a point that is left out of it by about 4 meV, on average.", "The bands have a gap of 4.51 eV, against a gap of 3.51 eV in r²SCAN with spin–orbit coupling. HSE06 places f bands only roughly, so these results would be unreliable if the narrow f bands of La lay near a band edge, which this calculation doesn't tell.", "Within 0.3 eV of their bottom, the conduction bands have minima at Γ (one valley) and at Γ (one valley, 0.09 eV higher).", "The sums count the calculated bands' states within 1.2 eV of the band edges, with BoltzTraP2's limit on the Fermi function's argument (fd._FD_XMAX) set to 60. For the second set, our script finds the mean squared velocity at each energy in bins of 0.005 meV, on up to eight randomly shifted k-meshes.", "BoltzTraP2 interpolated the bands from 519 k-points that symmetry leaves distinct, and misses further points near the edges by about 1 meV. The crystal's lattice planes lie up to 10.8 Å apart, so each k-point near a band edge was put on a line of 16 across the zone, at right angles to those planes. As a check, the sums were repeated with lines of half as many, and with a Fourier series that is smoother from one line to the next, each time with other random shifts. That changes the given tables of Seebeck coefficients and conductivities by 1% or less, with a coefficient's size taken as at least 86 μV/K and at most 500. The values along an axis are null wherever it conducts under 2% as well as the best, since the fit's errors of a few meV can exceed the bands' own dispersion along it.", "The values without an axis are for grains of all orientations side by side. It can conduct under 5% as well along c as it does at best, so the coefficient there is of little use."]}, "run_times": {"this_property": ["r²SCAN+SOC single point with band energies, 10 runs (17 atoms, 40 k-points): from 12 s (bands at 6 k-points) to 4.4 min (bands at 101 k-points) on 16 vCPUs, summing to 11 min.", "Gaussian-process model of a hybrid's correction to the bands, 3 runs: 1 s each on 4 vCPUs (AMD EPYC), summing to 3 s.", "HSE06+SOC single point with band energies, 2 runs (17 atoms, 15 k-points, light settings): 1.8 min (bands at 12 k-points) and 3.4 min (bands at 18 k-points) on 16 vCPUs (AMD EPYC).", "BoltzTraP2, band interpolation and Boltzmann transport, 3 runs (17 atoms, 15 bands): from 14 s (289 irreducible k-points) to 18 s (519 irreducible k-points) on 4 vCPUs (AMD EPYC), summing to 48 s.", "BoltzTraP2, band interpolation and search for valleys (17 atoms, 15 bands, 121 irreducible k-points): 3 s on 4 vCPUs (AMD EPYC).", "Together these used 4.3 vCPU-hours."]}}